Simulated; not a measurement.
{"formula": "ZnS", "space_group": "P3m1", "property": "relaxed structure and formation energy", "method": {"name": "r²SCAN", "program": "dft", "known_error": "On compounds other than oxides and halides in our tests, it missed measured formation enthalpies by 0.06 eV per atom and volumes by 1.6% on average. Its competing phases and elements may have used any of our builds. Put on one zero, their energies agreed within 0.13 meV per atom in nine of ten, but about one magnetic run in fifty ended in another state."}, "notes": ["A learned potential took the relaxation's first steps, and DFT finished it. No distortion of lower symmetry was looked for, except any that an order of spins or orbitals brings, so the crystal may be unstable against one.", "The hull is built from a list of measured and predicted phases of these elements, in the same method. Most of those were relaxed by a learned potential and then loosely by DFT, which in a few left the potential's cell as it was.", "A label such as Zn1 counts that element's sites, in the structure's order.", "The formation energy is relative to hcp Zn and orthorhombic S₈.", "The gap in r²SCAN is typically 20 to 30% too narrow, by our tests."], "structure": {"cell": {"a": 3.81, "c": 74.732}, "sites": [["Zn", "1a", 0, 0, 0], ["Zn", "1a", 0, 0, 0.0834], ["Zn", "1a", 0, 0, 0.2083], ["Zn", "1a", 0, 0, 0.2917], ["Zn", "1a", 0, 0, 0.4166], ["Zn", "1a", 0, 0, 0.5833], ["Zn", "1a", 0, 0, 0.75], ["Zn", "1a", 0, 0, 0.8334], ["Zn", "1b", "1/3", "2/3", 0.0417], ["Zn", "1b", "1/3", "2/3", 0.1667], ["Zn", "1b", "1/3", "2/3", 0.3333], ["Zn", "1b", "1/3", "2/3", 0.4583], ["Zn", "1b", "1/3", "2/3", 0.5417], ["Zn", "1b", "1/3", "2/3", 0.6666], ["Zn", "1b", "1/3", "2/3", 0.7917], ["Zn", "1b", "1/3", "2/3", 0.9167], ["Zn", "1c", "2/3", "1/3", 0.125], ["Zn", "1c", "2/3", "1/3", 0.25], ["Zn", "1c", "2/3", "1/3", 0.375], ["Zn", "1c", "2/3", "1/3", 0.5], ["Zn", "1c", "2/3", "1/3", 0.6249], ["Zn", "1c", "2/3", "1/3", 0.7083], ["Zn", "1c", "2/3", "1/3", 0.875], ["Zn", "1c", "2/3", "1/3", 0.9584], ["S", "1a", 0, 0, 0.0522], ["S", "1a", 0, 0, 0.1771], ["S", "1a", 0, 0, 0.2605], ["S", "1a", 0, 0, 0.3854], ["S", "1a", 0, 0, 0.5521], ["S", "1a", 0, 0, 0.7187], ["S", "1a", 0, 0, 0.8021], ["S", "1a", 0, 0, 0.9688], ["S", "1b", "1/3", "2/3", 0.0104], ["S", "1b", "1/3", "2/3", 0.1354], ["S", "1b", "1/3", "2/3", 0.3021], ["S", "1b", "1/3", "2/3", 0.427], ["S", "1b", "1/3", "2/3", 0.5104], ["S", "1b", "1/3", "2/3", 0.6353], ["S", "1b", "1/3", "2/3", 0.7604], ["S", "1b", "1/3", "2/3", 0.8854], ["S", "1c", "2/3", "1/3", 0.0938], ["S", "1c", "2/3", "1/3", 0.2187], ["S", "1c", "2/3", "1/3", 0.3438], ["S", "1c", "2/3", "1/3", 0.4687], ["S", "1c", "2/3", "1/3", 0.5937], ["S", "1c", "2/3", "1/3", 0.6771], ["S", "1c", "2/3", "1/3", 0.8438], ["S", "1c", "2/3", "1/3", 0.9272]], "relaxed_in": "r²SCAN", "before_relaxation": {"source": "a calculated one from the Materials Project", "space_group": "P3m1", "cell": {"a": 3.807, "c": 74.763}, "sites": [["Zn", "1a", 0, 0, 0], ["Zn", "1a", 0, 0, 0.0834], ["Zn", "1a", 0, 0, 0.2083], ["Zn", "1a", 0, 0, 0.2917], ["Zn", "1a", 0, 0, 0.4167], ["Zn", "1a", 0, 0, 0.5834], ["Zn", "1a", 0, 0, 0.75], ["Zn", "1a", 0, 0, 0.8334], ["Zn", "1b", "1/3", "2/3", 0.0417], ["Zn", "1b", "1/3", "2/3", 0.1667], ["Zn", "1b", "1/3", "2/3", 0.3334], ["Zn", "1b", "1/3", "2/3", 0.4583], ["Zn", "1b", "1/3", "2/3", 0.5417], ["Zn", "1b", "1/3", "2/3", 0.6667], ["Zn", "1b", "1/3", "2/3", 0.7917], ["Zn", "1b", "1/3", "2/3", 0.9167], ["Zn", "1c", "2/3", "1/3", 0.125], ["Zn", "1c", "2/3", "1/3", 0.25], ["Zn", "1c", "2/3", "1/3", 0.375], ["Zn", "1c", "2/3", "1/3", 0.5], ["Zn", "1c", "2/3", "1/3", 0.625], ["Zn", "1c", "2/3", "1/3", 0.7084], ["Zn", "1c", "2/3", "1/3", 0.875], ["Zn", "1c", "2/3", "1/3", 0.9584], ["S", "1a", 0, 0, 0.0522], ["S", "1a", 0, 0, 0.1771], ["S", "1a", 0, 0, 0.2605], ["S", "1a", 0, 0, 0.3855], ["S", "1a", 0, 0, 0.5522], ["S", "1a", 0, 0, 0.7188], ["S", "1a", 0, 0, 0.8022], ["S", "1a", 0, 0, 0.9688], ["S", "1b", "1/3", "2/3", 0.0104], ["S", "1b", "1/3", "2/3", 0.1355], ["S", "1b", "1/3", "2/3", 0.3022], ["S", "1b", "1/3", "2/3", 0.4271], ["S", "1b", "1/3", "2/3", 0.5105], ["S", "1b", "1/3", "2/3", 0.6355], ["S", "1b", "1/3", "2/3", 0.7605], ["S", "1b", "1/3", "2/3", 0.8855], ["S", "1c", "2/3", "1/3", 0.0938], ["S", "1c", "2/3", "1/3", 0.2188], ["S", "1c", "2/3", "1/3", 0.3438], ["S", "1c", "2/3", "1/3", 0.4688], ["S", "1c", "2/3", "1/3", 0.5938], ["S", "1c", "2/3", "1/3", 0.6772], ["S", "1c", "2/3", "1/3", 0.8438], ["S", "1c", "2/3", "1/3", 0.9272]]}}, "values": {"formation_energy_eV_per_atom": -0.981, "energy_above_hull_meV_per_atom": 0, "cohesive_energy_eV_per_atom": 3.19, "band_gap_eV": 2.72, "gap_is_direct": true, "least_direct_gap_eV": 2.72, "density_g_per_cm3": 4.13, "volume_Å3_per_atom": 19.57, "magnetic_order": "none", "dimensions_of_bonding": 3, "is_polar": true, "nearest_neighbours_Å": {"Zn–S": 2.33}, "neighbours": {"Zn1, Zn2, Zn3, Zn4, Zn5, Zn6, Zn7, Zn8, Zn9, Zn10, Zn11, Zn12, Zn13, Zn14, Zn15, Zn16, Zn17, Zn18, Zn19, Zn20, Zn21, Zn22, Zn23 and Zn24": "4 S at 2.33 to 2.34 Å [ZnS₄ tetrahedron]", "S1, S2, S3, S4, S5, S6, S7, S8, S9, S10, S11, S12, S13, S14, S15, S16, S17, S18, S19, S20, S21, S22, S23 and S24": "4 Zn at 2.33 to 2.34 Å"}, "shortest_distances_of_other_pairs_Å": {"Zn–Zn": 3.81}, "lowest_mixture_of_other_formulas": [{"formula": "ZnS2", "space_group": "Pa-3", "share_of_atoms": 0.75, "formation_energy_eV_per_atom": -0.51, "structure_is_from": "the Materials Project"}, {"formula": "Zn", "share_of_atoms": 0.25}], "energy_above_that_mixture_meV_per_atom": -599}, "measured": ["Measured on ZnS (sphalerite, F-43m): band gap 3.6 eV.", "Measured on ZnS (sphalerite, F-43m): band gap 3.6 eV (at Γ).", "Measured on ZnS (phase not stated): band gap 3.8 eV (n-type).", "Measured on ZnS (phase not stated): band gap 3.6 eV (bulk).", "Measured on ZnS (zincblende, F-43m): band gap 3.7 eV (300 K).", "Measured on ZnS (phase not stated): cohesive energy 3.18 eV per atom (bulk 3D crystal).", "Measured on ZnS (phase not stated): cohesive energy 145.8 kcal/mol, or 3.161 eV per atom.", "Measured on ZnS (zinc blende, F-43m): cohesive energy 609 kJ/mol.", "Measured on ZnS (hexagonal, P63mc): density 4.09 g/cm³.", "Measured on ZnS (phase not stated): density 4.09 g/cm³ (300 K).", "Measured on ZnS (α, P63mc): density 3.98 g/cm³ (300 K).", "Measured on ZnS (sphalerite, F-43m): formation enthalpy -206 kJ/mol, or -1.068 eV/atom (298 K).", "Measured on ZnS (cubic (α), F-43m): formation enthalpy -209 kJ/mol, or -1.08 eV/atom.", "Measured on ZnS (zinc blende, F-43m): formation enthalpy -49.2 kcal/mol (298 K).", "Measured on ZnS (8-layer polytype, P63mc): volume 19.71 Å³/atom (diffraction).", "Measured on ZnS (P63mc): volume 19.81 Å³/atom (diffraction)."], "notes_on_the_results": {"notes": ["Through its 4 S, each Zn shares corners with 12 Zn (Zn–S–Zn 109 to 110°).", "Another structure of this formula, a measured one (COD 9000107) in space group F-43m, lies 1 meV per atom below the crystal, which counts as a tie, and has nearly the same volume.", "No moments survive from a start with parallel spins.", "The band gap is direct, at Γ."]}, "run_times": {"relaxation_and_ground_state": ["The learned potential PET-MAD, first guess at the structure, which DFT may not use (48 atoms): 12 s on 4 vCPUs (AMD EPYC).", "r²SCAN single point, 2 runs (48 atoms): 17 s (100 k-points) and 22 s (36 k-points, spin-polarised) on 16 vCPUs (AMD EPYC).", "r²SCAN relaxation (48 atoms, 36 k-points, 4 steps): 18 s on 16 vCPUs (AMD EPYC).", "r²SCAN single point with band energies, 2 runs (48 atoms, 36 k-points): 21 s (bands at 8 k-points) and 33 s (bands at 28 k-points) on 16 vCPUs (AMD EPYC).", "Together these used 30 vCPU-minutes."]}}